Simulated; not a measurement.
{"material": "amorphous Ca₀.₈La₀.₂O₀.₉₄N₀.₁ on monolayer MoS₂", "family": "amorphous insulators on monolayer channels", "design": {"channel": "MoS2", "host": "Ca", "guest": "La", "share": 0.2, "nitrogen": 0.1}, "what": "one cell of amorphous Ca₀.₈La₀.₂O₀.₉₄N₀.₁", "formula": "Ca42La10N6O48", "method": "Quenched from the melt with the learned potential PET-MAD, which also gave the vibrations, and relaxed with its cell in r²SCAN (our DFT code). The gap with vibrations is from one snapshot, so its difference from the gap at rest is noisy. A gap is at Γ. It passes over one filled level for every 20 anions, and up to as many empty ones that are spread over fewer than ten atoms. The optical permittivity is from r²SCAN in VASP.", "check_against_measurements": {"summary": "This method failed its check, against 20 barriers for holes by photoemission on MoS₂ and WS₂ of one or more layers. A change of insulator was 1.31 eV off (root mean square), where 0.5 was allowed and predicting no change gives 1.28. The values were 1.0 eV off, and the worst, one each of TiO₂ and ZnO, 2.5 eV. Three changes of channel on silica were 0.95 eV off, against 0.57. Six conduction edges by internal photoemission were from 0.4 eV too low to 1.4 eV too high. These figures are from before hydrogen was tethered to the anions in the melt. The channel's gap, which the barrier for electrons subtracts, is unchecked, as are the density, the permittivity and the bonds.", "properties": {}}, "caveats": ["By our own rule, a cell is partly crystallised if its cations' strongest Bragg peak is over half a perfect crystal's. Glassy ones have 0.15 to 0.4 of it, and some lie between.", "The hybrid's gaps of these glasses can miss those of real films by about 2 eV either way. Silica's is 9.9 eV against a measured 8.9 (Afanas'ev and Stesmans, 2000)."], "quench_ps": 14.1, "partly_crystallised": false, "density_g_cm3": 3.494, "optical_permittivity_zz": 3.619, "gap_ev": {"r2scan": 1.804, "hse06": 2.552, "dielectric_dependent_pbe0": 3.45, "dielectric_dependent_pbe0_with_vibrations": 3.461}, "cations": {"Ca": {"anions_around": 4.667, "median_bond_angstrom": 2.323}, "La": {"anions_around": 5.3, "median_bond_angstrom": 2.424}}, "largest_force_left_ev_angstrom": 0.058, "structure_from_learned_potential": {"lattice_angstrom": [[12.33, 0.0, 0.0], [0.0, 12.33, 0.0], [0.0, 0.0, 12.33]], "sites_fractional": [["O", 0.4995, 0.0161, 0.1673], ["Ca", 0.281, 0.9414, 0.1661], ["La", 0.1011, 0.5001, 0.0635], ["O", 0.8952, 0.5916, 0.337], ["Ca", 0.1113, 0.6663, 0.5253], ["Ca", 0.5206, 0.4564, 0.5462], ["Ca", 0.0278, 0.4607, 0.3671], ["Ca", 0.3926, 0.651, 0.7944], ["Ca", 0.3041, 0.7489, 0.3361], ["Ca", 0.5075, 0.0116, 0.7998], ["O", 0.6571, 0.6073, 0.182], ["O", 0.5201, 0.5909, 0.6753], ["O", 0.9414, 0.7106, 0.5628], ["La", 0.8257, 0.778, 0.429], ["O", 0.0187, 0.0861, 0.2876], ["O", 0.4898, 0.7053, 0.9576], ["O", 0.531, 0.445, 0.9091], ["Ca", 0.114, 0.6139, 0.7998], ["O", 0.1535, 0.5379, 0.6417], ["La", 0.2731, 0.8975, 0.8574], ["O", 0.289, 0.5215, 0.1135], ["N", 0.3705, 0.2994, 0.6261], ["O", 0.8771, 0.9701, 0.7536], ["Ca", 0.8305, 0.6712, 0.6966], ["La", 0.5165, 0.1871, 0.5794], ["O", 0.1686, 0.6022, 0.3635], ["O", 0.5601, 0.1718, 0.9064], ["O", 0.322, 0.2765, 0.2121], ["O", 0.9373, 0.9327, 0.4962], ["N", 0.7848, 0.442, 0.0244], ["O", 0.0687, 0.3928, 0.2068], ["O", 0.6744, 0.6541, 0.4581], ["Ca", 0.2615, 0.4454, 0.2847], ["Ca", 0.0139, 0.8654, 0.6635], ["Ca", 0.8316, 0.663, 0.179], ["Ca", 0.5575, 0.7366, 0.5672], ["La", 0.2431, 0.1571, 0.671], ["O", 0.3301, 0.2748, 0.9296], ["O", 0.6039, 0.3469, 0.6691], ["Ca", 0.9165, 0.3203, 0.9502], ["O", 0.6439, 0.4242, 0.3831], ["Ca", 0.0439, 0.0462, 0.9402], ["Ca", 0.8829, 0.5718, 0.9298], ["O", 0.7297, 0.6588, 0.8678], ["O", 0.1518, 0.844, 0.2634], ["O", 0.4805, 0.1637, 0.3991], ["O", 0.4049, 0.9767, 0.9623], ["Ca", 0.1591, 0.3058, 0.8738], ["Ca", 0.5628, 0.59, 0.332], ["O", 0.9325, 0.3875, 0.5067], ["Ca", 0.3465, 0.8915, 0.584], ["Ca", 0.397, 0.3873, 0.058], ["Ca", 0.792, 0.5078, 0.4708], ["O", 0.8987, 0.8181, 0.2654], ["O", 0.6982, 0.9624, 0.4194], ["Ca", 0.8254, 0.8494, 0.8804], ["Ca", 0.2644, 0.4284, 0.5404], ["O", 0.971, 0.7346, 0.8126], ["Ca", 0.5003, 0.3206, 0.3038], ["O", 0.9277, 0.9232, 0.0048], ["N", 0.4172, 0.8274, 0.7434], ["Ca", 0.0562, 0.7872, 0.9758], ["Ca", 0.86, 0.0594, 0.3871], ["O", 0.7036, 0.8027, 0.6594], ["N", 0.0427, 0.4597, 0.8809], ["O", 0.6441, 0.0925, 0.6913], ["Ca", 0.0472, 0.6966, 0.2601], ["Ca", 0.9688, 0.1229, 0.7139], ["O", 0.4018, 0.0555, 0.6532], ["O", 0.3912, 0.7954, 0.1786], ["Ca", 0.997, 0.9356, 0.1713], ["O", 0.8734, 0.1491, 0.549], ["La", 0.5023, 0.9793, 0.3481], ["Ca", 0.6213, 0.5778, 0.0067], ["Ca", 0.1152, 0.2261, 0.1792], ["Ca", 0.0027, 0.4306, 0.6796], ["Ca", 0.6478, 0.5016, 0.7699], ["Ca", 0.6492, 0.3196, 0.9782], ["Ca", 0.2948, 0.1851, 0.3801], ["O", 0.5636, 0.3416, 0.1369], ["O", 0.0648, 0.216, 0.0034], ["O", 0.1614, 0.9359, 0.0266], ["Ca", 0.5953, 0.7716, 0.8076], ["Ca", 0.4591, 0.3121, 0.8051], ["O", 0.3064, 0.0023, 0.3405], ["O", 0.1745, 0.1132, 0.5092], ["Ca", 0.7268, 0.0928, 0.8573], ["O", 0.1727, 0.8349, 0.5551], ["N", 0.9966, 0.6513, 0.0811], ["O", 0.8103, 0.4905, 0.6772], ["La", 0.756, 0.9752, 0.6056], ["Ca", 0.7183, 0.4278, 0.1995], ["La", 0.5341, 0.8744, 0.0559], ["O", 0.2312, 0.7119, 0.8995], ["O", 0.1311, 0.0139, 0.776], ["La", 0.1204, 0.9606, 0.4154], ["Ca", 0.4358, 0.1443, 0.037], ["O", 0.6477, 0.919, 0.9029], ["O", 0.0865, 0.2661, 0.6863], ["Ca", 0.0387, 0.2394, 0.4925], ["Ca", 0.3356, 0.6798, 0.0524], ["La", 0.7832, 0.2928, 0.6458], ["O", 0.4098, 0.4762, 0.3976], ["O", 0.4399, 0.8118, 0.4445], ["O", 0.1731, 0.3383, 0.4146], ["N", 0.842, 0.2282, 0.8085]]}, "structure_after_r2scan": {"lattice_angstrom": [[12.157, -0.06, 0.125], [-0.06, 12.66, 0.266], [0.125, 0.266, 12.125]], "sites_fractional": [["O", 0.5066, 0.9971, 0.165], ["Ca", 0.2794, 0.9328, 0.1537], ["La", 0.0656, 0.4795, 0.0815], ["O", 0.9019, 0.5555, 0.2948], ["Ca", 0.1071, 0.6655, 0.5292], ["Ca", 0.5644, 0.4917, 0.5325], ["Ca", 0.0464, 0.4558, 0.3712], ["Ca", 0.3831, 0.6542, 0.785], ["Ca", 0.3027, 0.7486, 0.3374], ["Ca", 0.5014, 0.9894, 0.7874], ["O", 0.6443, 0.6967, 0.1512], ["O", 0.5307, 0.6068, 0.6771], ["O", 0.9213, 0.6759, 0.5233], ["La", 0.8071, 0.7958, 0.4266], ["O", 0.0024, 0.0636, 0.2734], ["O", 0.474, 0.6944, 0.9514], ["O", 0.5326, 0.4429, 0.9149], ["Ca", 0.1126, 0.6056, 0.8122], ["O", 0.1663, 0.5422, 0.6512], ["La", 0.2702, 0.8932, 0.8582], ["O", 0.2574, 0.5098, 0.1134], ["N", 0.3673, 0.2877, 0.6515], ["O", 0.8792, 0.9695, 0.7557], ["Ca", 0.8328, 0.6705, 0.6892], ["La", 0.5171, 0.2029, 0.5832], ["O", 0.173, 0.6019, 0.3653], ["O", 0.5773, 0.1972, 0.9504], ["O", 0.3539, 0.3025, 0.2249], ["O", 0.9267, 0.9321, 0.5014], ["N", 0.8057, 0.43, 0.0458], ["O", 0.0018, 0.3441, 0.2351], ["O", 0.6663, 0.6473, 0.4491], ["Ca", 0.289, 0.4597, 0.2953], ["Ca", 0.0196, 0.8781, 0.6679], ["Ca", 0.8296, 0.6717, 0.1573], ["Ca", 0.5533, 0.7471, 0.5551], ["La", 0.2418, 0.1476, 0.6693], ["O", 0.3336, 0.2652, 0.9462], ["O", 0.6098, 0.3631, 0.6639], ["Ca", 0.9135, 0.3051, 0.948], ["O", 0.68, 0.4259, 0.3791], ["Ca", 0.0282, 0.0328, 0.9323], ["Ca", 0.8734, 0.5503, 0.9144], ["O", 0.7268, 0.6544, 0.8695], ["O", 0.15, 0.8394, 0.2676], ["O", 0.4883, 0.177, 0.3971], ["O", 0.3982, 0.9756, 0.9557], ["Ca", 0.1658, 0.2962, 0.8795], ["Ca", 0.5886, 0.5766, 0.2915], ["O", 0.943, 0.3995, 0.5172], ["Ca", 0.338, 0.8952, 0.5803], ["Ca", 0.3857, 0.3931, 0.0635], ["Ca", 0.8191, 0.5293, 0.4625], ["O", 0.8961, 0.7987, 0.2632], ["O", 0.6956, 0.9693, 0.4233], ["Ca", 0.8138, 0.8426, 0.8765], ["Ca", 0.283, 0.4273, 0.5588], ["O", 0.9747, 0.7324, 0.7911], ["Ca", 0.5203, 0.3426, 0.3094], ["O", 0.915, 0.9053, 0.0037], ["N", 0.4186, 0.8267, 0.7328], ["Ca", 0.0481, 0.7818, 0.9608], ["Ca", 0.857, 0.0663, 0.3912], ["O", 0.7097, 0.8051, 0.6452], ["N", 0.0485, 0.4441, 0.8922], ["O", 0.6324, 0.1015, 0.7049], ["Ca", 0.0452, 0.6884, 0.2584], ["Ca", 0.966, 0.1245, 0.709], ["O", 0.4021, 0.0533, 0.6351], ["O", 0.3751, 0.7812, 0.1681], ["Ca", 0.9952, 0.9185, 0.1659], ["O", 0.8723, 0.1572, 0.546], ["La", 0.5009, 0.9967, 0.3479], ["Ca", 0.6028, 0.581, 0.0186], ["Ca", 0.0804, 0.2014, 0.179], ["Ca", 0.0153, 0.428, 0.6897], ["Ca", 0.6445, 0.5031, 0.7769], ["Ca", 0.64, 0.3459, 0.028], ["Ca", 0.3007, 0.197, 0.3708], ["O", 0.5473, 0.4499, 0.1566], ["O", 0.0552, 0.1957, 0.0002], ["O", 0.1487, 0.9247, 0.0223], ["Ca", 0.5912, 0.7603, 0.8017], ["Ca", 0.4714, 0.3051, 0.8221], ["O", 0.2932, 0.0283, 0.3102], ["O", 0.1663, 0.1166, 0.5008], ["Ca", 0.7112, 0.103, 0.873], ["O", 0.1653, 0.8334, 0.5477], ["N", 0.0003, 0.6445, 0.0687], ["O", 0.8288, 0.4911, 0.7162], ["La", 0.7508, 0.9854, 0.618], ["Ca", 0.8238, 0.406, 0.2357], ["La", 0.5393, 0.8439, 0.067], ["O", 0.227, 0.7132, 0.8906], ["O", 0.1256, 0.0022, 0.7702], ["La", 0.1213, 0.9647, 0.4052], ["Ca", 0.4346, 0.1277, 0.0398], ["O", 0.6409, 0.9102, 0.8921], ["O", 0.0898, 0.2635, 0.687], ["Ca", 0.0443, 0.2505, 0.4962], ["Ca", 0.3131, 0.6677, 0.0498], ["La", 0.7897, 0.3057, 0.6489], ["O", 0.4333, 0.4815, 0.4076], ["O", 0.4331, 0.8334, 0.4376], ["O", 0.191, 0.3512, 0.4217], ["N", 0.8433, 0.2206, 0.8051]]}, "run_times": ["r²SCAN and HSE06 on the channel in our DFT code, 2 runs (3 to 12 atoms): 8 to 30 s each on 16 vCPUs (AMD EPYC, Intel Xeon).", "melt, quench and vibrations of the glass with PET-MAD, 6 runs (106 atoms): 1,030 to 1,549 s each on 4 vCPUs (AMD EPYC, Intel Xeon).", "r²SCAN relaxation of the glass in our DFT code, 6 runs (106 atoms): 311 to 874 s each on 16 vCPUs (AMD EPYC, Intel Xeon).", "levels of the glass in our DFT code, once with HSE06 and twice with dielectric-dependent PBE0, 6 runs (106 atoms): 339 to 764 s each on 16 vCPUs (AMD EPYC, Intel Xeon).", "melt and quench of the film with PET-MAD, 16 runs (135 atoms): 1,023 to 1,934 s each on 4 vCPUs (Intel Xeon).", "relaxation of the sheet on the film with PET-MAD and D3, 16 runs (171 atoms): 200 to 476 s each on 4 vCPUs (AMD EPYC, Intel Xeon).", "r²SCAN+rVV10 relaxation of the stack in our DFT code, 15 runs (171 atoms): 85 to 183 s each on 16 vCPUs (AMD EPYC, Intel Xeon).", "r²SCAN+rVV10 relaxation of the stack in our DFT code, with no result as it stopped with an error, 2 runs: 82 to 107 s each on 16 vCPUs (AMD EPYC)."]}